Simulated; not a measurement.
{"formula": "WSe2", "space_group": "P6_3/mmc", "property": "self-trapping of a carrier as a small polaron", "of": {"carrier": "electron"}, "method": {"name": "r²SCAN+rVV10 supercell at one k-point, searched from several distortions in PBEsol, with the carrier's self-interaction avoided by taking its energy from an orbital of the distorted, neutral cell and its forces from a run with a twentieth of it", "program": "VASP 6.6.1, with our DFT code for the permittivities", "known_error": "In 34 cases in oxides and halides, of which only three were free holes, it agreed with measurement on whether a carrier traps itself."}, "notes": ["A starting distortion around a single atom was calculated for W, and for no other element.", "The values leave out spin–orbit coupling.", "The remaining notes are on the crystal's structure and ground state.", "The gap in r²SCAN+rVV10 is typically 20 to 30% too narrow, by our tests."], "structure": {"cell": {"a": 3.3, "c": 13.149}, "sites": [["W", "2c", "1/3", "2/3", 0.25], ["Se", "4f", "1/3", "2/3", 0.6233]], "relaxed_in": "r²SCAN+rVV10", "starting_structure": "a measured one from the Crystallography Open Database"}, "values": {"trapping_energy_eV": 0.0}, "ground_state": {"method": "r²SCAN+rVV10", "program": "our DFT code", "energy_above_hull_meV_per_atom": 0, "magnetic_order": "none"}, "notes_on_the_results": {"notes": ["The supercell has 54 atoms, and its images lie 9.9 Å apart. In that cell, at one mean-value k-point, away from Γ, VASP relaxed two starting distortions with PBEsol, in which none bound the electron, and then the likeliest of them with r²SCAN+rVV10. In r²SCAN+rVV10, at that k-point, the undistorted cell's lowest empty orbital is 79% on W and 21% on Se, counting only what lies within spheres about the atoms, which would miss much of it if it is s-like.", "No self-trapped electron was found. From the likeliest starting structure it spread too far to count as localised in both functionals, even when the forces that it exerts on the atoms were artificially increased. So the trapping energy is given as 0. A large polaron, wider than the cell, isn't ruled out."]}, "run_times": {"this_property": ["Our DFT code, r²SCAN single point, 2 runs (6 atoms): 4 s (363 k-points) and 6 s (98 k-points) on 4 vCPUs.", "Our DFT code, r²SCAN single point with band energies, 2 runs (6 atoms, 98 k-points): 4 s (bands at 27 k-points) and 9 s (bands at 70 k-points) on 4 vCPUs.", "Our DFT code, r²SCAN DFPT Γ-point phonons, permittivity and Born charges with their ground state (6 atoms, 128 k-points, 128-point k-mesh for the density and further k-points of its own for the field's response): 44 s on 4 vCPUs (AMD EPYC 9R45)."]}}